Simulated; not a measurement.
{"material": "amorphous SiO₂/largely crystalline HfO₂ with an oxide layer of 50% La and 50% Na, at 10.9×10¹⁴ cations/cm²", "family": "thinner and thicker dipole layers between amorphous silica and largely crystalline hafnia", "design": {"dopant": "Na", "codopant": "La", "share": 50, "cations": 12}, "added_cations_1e14_per_cm2": {"La": 5.44, "Na": 5.44}, "method": "Learned potentials made this structure. NEP89 quenched the two films, and PET-MAD relaxed them, and then, with every mass set to 25 u, melted the middle of the stack at 5000 K, held it at 3200 K for 4.5 ps, cooled it to 1400 K in 9 ps and then to 100 K, and relaxed it. r²SCAN at 500 eV (PAW, Γ point, dipole correction) then relaxed it for up to 12 steps, towards 0.12 eV/Å. Atoms tagged 0 stayed where the potentials put them, and those tagged 2 moved as one body. The undoped stacks' and crystalline oxides' values were calculated beforehand in the DFT code, with the same PAW files. A threshold shift is the vacuum step of a blank, which is the same stack with a layer of HfO₂, less this stack's. The blank's layer has as many cations as this one. What HSE06 adds to the blank is taken from a blank with eight. No cell was tested for whether bonds still join the silica to the hafnia.", "check_against_measurements": "At this dose the method failed its check. With La, Al and Y, mean shifts from the blank were 0.37 V off, where predicting no shift gives 0.29, though the three came out in the measured order. From the stack with no layer, which wasn't the check's zero, they were 0.20 V off. The measured values were interpolated or scaled from other doses, and the other elements and quantities are unchecked at this one. Measured with La alone, in other stacks: −55 mV for each 10¹⁴/cm² (Suarez-Segovia et al., IEEE Electron Device Letters), and −0.35 V from a cap of unknown dose (Sato et al., VLSI Symposium 2008). No measured shift was compared for Na.", "limits": "There is no silicon channel, gate metal or fixed charge, and the layer was put at the interface by hand. The potentials have no explicit long-range electrostatics. PET-MAD's energies favour large dipoles more than r²SCAN's do, so it probably exaggerates differences between layers. The slab's free faces can set its gap. The melt's height is fixed by an assumed volume for each oxide, which the added thickness mostly repeats.", "note": "This is one small glass. Its step scatters from glass to glass by 0.6 to 1.2 V, depending on the layer, so only the mean of many is a prediction. A state's shares are as the DFT code divides it among the atoms, and another division would give other shares.", "zero_of_the_shifts": "The blank only adds HfO₂ to HfO₂, which should shift nothing, yet its vacuum step lies 0.41 ± 0.05 V from that of the stack with no layer, for an unknown cause. So the zero of these shifts is unsure by about that much, and those from the blank were mostly more negative than the measured ones.", "threshold_shift_of_all_cells_V": {"mean": -1.613, "standard_error": 0.081, "cells": 126, "mean_from_the_stack_with_no_layer": -1.198}, "r2SCAN": {"vacuum_step_hafnia_less_silica_eV": 0.599, "slab_gap_eV": 3.458, "highest_filled_state_shares": {"Si": 0.0, "O": 0.95, "Hf": 0.05, "Na": 0.0, "La": 0.0}, "lowest_empty_state_shares": {"Si": 0.01, "O": 0.34, "Hf": 0.25, "Na": 0.02, "La": 0.38}, "threshold_shift_V": -1.304, "largest_force_left_eV_per_angstrom": 0.103, "dopants": {"La": {"effective_coordination_number": 5.15, "oxygen_bond_angstrom": 2.451, "share_of_its_oxygens_on_Si": 0.4, "share_of_its_oxygens_on_Hf": 0.8}, "Na": {"effective_coordination_number": 4.24, "oxygen_bond_angstrom": 2.397, "share_of_its_oxygens_on_Si": 0.5, "share_of_its_oxygens_on_Hf": 0.58}}, "Si_O_Si_bridges": 41, "oxygens_on_one_Si": 15, "O_O_bonds": 0}, "structure_from_the_learned_potentials": {"cell_angstrom": [10.5, 10.5, 30.0], "elements": "Si Si O O Si O Si O O O O O Si O O O Si O O O O Si O O Si O O O O O Si O O O O O O Si O O Si O O O Si O O O O O O Si O Si O O O Si O Si Si O Si Si Si Si Si O Si O Si O O O O Hf O Hf O O Hf O O Hf Hf Hf O Hf Hf O Hf O O O O O O O O Hf Hf O O O Hf Hf O Hf O O O O O Hf O O Hf Hf O O O Hf O O O O O Hf O O O Hf Hf O O O O Hf Hf Hf O O O O O Na Na O O Na O La O O Na O O La La O La O Na La O Na O La", "tags": "111011001010100101001111001110011000111011100111001000000111101000000110222122221111121121111222212122212212221121122211112111211122212211212121111111111111111111111111", "positions_angstrom": [[8.345, 8.25, 11.452], [10.0, 4.274, 11.559], [9.459, 7.643, 10.09], [8.092, 8.083, 7.808], [0.162, 2.687, 9.146], [9.282, 7.589, 12.684], [3.524, 4.917, 7.834], [3.116, 3.634, 6.889], [1.256, 7.748, 13.391], [4.098, 6.416, 5.342], [6.083, 4.787, 10.182], [0.769, 2.7, 5.913], [0.04, 6.716, 13.257], [2.774, 8.664, 6.312], [2.64, 6.227, 7.475], [5.274, 2.33, 9.386], [5.498, 5.743, 5.974], [0.303, 3.995, 10.135], [1.29, 6.825, 5.386], [4.812, 10.078, 5.906], [2.631, 0.06, 11.031], [4.886, 3.726, 10.134], [0.378, 5.553, 12.134], [4.828, 4.522, 15.697], [6.309, 0.128, 6.1], [5.06, 5.32, 7.48], [6.019, 8.939, 19.942], [3.561, 9.193, 13.267], [3.583, 4.485, 9.41], [6.863, 2.955, 7.543], [2.055, 2.389, 6.869], [7.224, 7.066, 10.981], [8.49, 9.41, 18.957], [10.346, 6.828, 7.727], [1.585, 2.335, 8.427], [8.13, 5.674, 8.821], [7.659, 1.318, 9.722], [4.656, 2.57, 13.034], [4.502, 3.42, 11.67], [6.619, 6.899, 5.918], [9.056, 0.381, 9.67], [10.145, 1.542, 10.154], [2.254, 8.306, 9.739], [3.594, 10.123, 8.341], [2.75, 7.057, 6.081], [8.472, 4.736, 11.261], [7.321, 9.006, 12.626], [4.614, 0.988, 12.638], [6.418, 1.572, 5.341], [9.166, 7.465, 5.486], [4.66, 9.401, 10.762], [3.431, 10.082, 6.734], [10.021, 4.987, 5.976], [7.791, 7.989, 6.201], [2.642, 0.963, 6.371], [6.151, 4.342, 5.367], [6.517, 0.387, 7.685], [3.903, 10.148, 12.04], [9.57, 10.266, 8.346], [3.271, 9.508, 9.833], [3.368, 4.52, 14.918], [9.66, 3.036, 7.896], [7.464, 5.59, 10.325], [9.029, 7.041, 8.647], [10.364, 6.546, 6.116], [6.956, 3.012, 5.91], [6.589, 1.735, 8.57], [8.534, 3.008, 5.514], [9.867, 3.431, 6.321], [9.927, 3.113, 12.646], [6.892, 9.419, 18.697], [7.341, 9.453, 5.648], [5.96, 7.399, 24.653], [8.352, 9.148, 22.646], [3.152, 0.398, 24.601], [5.071, 9.911, 16.574], [5.631, 2.149, 22.842], [9.769, 0.395, 23.131], [5.959, 0.399, 24.653], [3.103, 9.15, 22.644], [2.894, 7.883, 14.678], [9.842, 3.953, 21.007], [1.418, 5.179, 19.8], [10.396, 2.198, 20.271], [1.542, 3.819, 17.859], [7.104, 9.148, 24.231], [4.359, 7.202, 21.042], [8.23, 4.138, 17.841], [4.518, 7.399, 23.126], [6.528, 10.189, 15.131], [3.954, 9.086, 20.357], [10.085, 0.34, 20.894], [8.0, 2.883, 16.135], [5.631, 5.648, 22.841], [3.102, 2.15, 22.644], [0.71, 0.395, 24.657], [3.102, 5.652, 22.644], [10.424, 7.329, 18.531], [8.4, 3.899, 24.605], [10.004, 5.808, 19.947], [1.856, 5.646, 24.231], [5.96, 3.9, 24.655], [0.38, 9.147, 22.843], [1.903, 8.801, 19.949], [7.105, 5.648, 24.232], [1.855, 2.146, 24.231], [8.099, 5.359, 19.448], [7.104, 2.147, 24.232], [0.71, 3.896, 24.659], [3.151, 3.898, 24.6], [3.011, 9.528, 16.051], [4.836, 7.754, 15.593], [8.352, 2.15, 22.647], [9.95, 6.864, 16.575], [8.893, 9.88, 11.021], [3.152, 7.399, 24.602], [9.768, 7.396, 23.132], [4.519, 3.899, 23.127], [4.329, 0.428, 20.977], [6.219, 3.762, 17.868], [3.49, 7.044, 18.615], [3.31, 5.592, 20.251], [0.38, 5.646, 22.845], [3.848, 9.796, 18.407], [9.128, 2.442, 18.781], [9.734, 7.474, 20.987], [0.379, 2.147, 22.846], [5.948, 2.844, 16.039], [4.51, 4.061, 20.89], [1.522, 7.407, 16.266], [0.712, 7.396, 24.656], [1.857, 9.145, 24.23], [9.768, 3.896, 23.132], [9.342, 1.029, 14.618], [8.401, 7.399, 24.606], [8.401, 0.397, 24.604], [6.488, 0.344, 17.995], [10.365, 9.102, 19.838], [4.519, 0.4, 23.128], [2.18, 8.637, 17.813], [5.63, 9.149, 22.841], [0.556, 9.881, 18.005], [8.352, 5.65, 22.646], [10.104, 5.962, 14.639], [9.098, 8.512, 15.96], [7.263, 7.623, 21.183], [1.761, 6.169, 10.237], [10.272, 4.846, 17.668], [1.659, 2.379, 19.356], [0.801, 9.182, 11.505], [6.037, 2.662, 13.894], [7.197, 7.994, 14.726], [6.402, 8.423, 17.448], [4.621, 1.475, 16.48], [7.164, 4.157, 21.184], [2.137, 4.238, 15.919], [8.037, 5.868, 16.647], [10.136, 3.326, 14.916], [4.19, 2.182, 19.539], [3.215, 5.917, 14.174], [5.32, 6.215, 17.43], [3.435, 3.121, 13.986], [0.772, 8.988, 8.161], [7.736, 0.762, 13.142], [3.456, 4.311, 18.474], [2.473, 1.251, 15.717], [0.652, 2.284, 16.713], [9.222, 0.449, 16.891]]}, "structure_after_r2SCAN": {"cell_angstrom": [10.5, 10.5, 30.0], "elements": "Si Si O O Si O Si O O O O O Si O O O Si O O O O Si O O Si O O O O O Si O O O O O O Si O O Si O O O Si O O O O O O Si O Si O O O Si O Si Si O Si Si Si Si Si O Si O Si O O O O Hf O Hf O O Hf O O Hf Hf Hf O Hf Hf O Hf O O O O O O O O Hf Hf O O O Hf Hf O Hf O O O O O Hf O O Hf Hf O O O Hf O O O O O Hf O O O Hf Hf O O O O Hf Hf Hf O O O O O Na Na O O Na O La O O Na O O La La O La O Na La O Na O La", "tags": "111011001010100101001111001110011000111011100111001000000111101000000110222122221111121121111222212122212212221121122211112111211122212211212121111111111111111111111111", "positions_angstrom": [[8.348, 8.252, 11.391], [10.005, 4.289, 11.473], [9.465, 7.663, 10.066], [8.092, 8.083, 7.808], [0.165, 2.682, 9.128], [9.295, 7.614, 12.626], [3.524, 4.917, 7.834], [3.116, 3.634, 6.889], [1.321, 7.726, 13.198], [4.098, 6.416, 5.342], [6.072, 4.771, 10.149], [0.769, 2.7, 5.913], [0.077, 6.724, 13.119], [2.774, 8.664, 6.312], [2.64, 6.227, 7.475], [5.256, 2.318, 9.345], [5.498, 5.743, 5.974], [0.294, 4.014, 10.053], [1.29, 6.825, 5.386], [4.812, 10.078, 5.906], [2.676, -0.016, 11.002], [4.876, 3.713, 10.094], [0.373, 5.593, 11.966], [4.873, 4.414, 15.499], [6.309, 0.128, 6.1], [5.06, 5.32, 7.48], [6.094, 8.787, 19.68], [3.698, 9.098, 13.157], [3.57, 4.482, 9.398], [6.863, 2.955, 7.543], [2.055, 2.389, 6.869], [7.231, 7.048, 10.94], [8.568, 9.33, 18.715], [10.346, 6.828, 7.727], [1.585, 2.335, 8.427], [8.13, 5.674, 8.821], [7.665, 1.35, 9.72], [4.682, 2.472, 12.913], [4.48, 3.385, 11.606], [6.619, 6.899, 5.918], [9.052, 0.4, 9.626], [10.172, 1.516, 10.119], [2.19, 8.291, 9.645], [3.594, 10.123, 8.341], [2.75, 7.057, 6.081], [8.451, 4.704, 11.236], [7.305, 9.002, 12.504], [4.72, 0.91, 12.46], [6.418, 1.572, 5.341], [9.166, 7.465, 5.486], [4.672, 9.273, 10.64], [3.431, 10.082, 6.734], [10.021, 4.987, 5.976], [7.791, 7.989, 6.201], [2.642, 0.963, 6.371], [6.151, 4.342, 5.367], [6.517, 0.387, 7.685], [3.996, 10.051, 11.937], [9.511, 10.335, 8.257], [3.254, 9.443, 9.787], [3.415, 4.42, 14.728], [9.66, 3.036, 7.896], [7.45, 5.57, 10.307], [9.029, 7.041, 8.647], [10.364, 6.546, 6.116], [6.956, 3.012, 5.91], [6.589, 1.735, 8.57], [8.534, 3.008, 5.514], [9.867, 3.431, 6.321], [10.001, 3.103, 12.521], [6.97, 9.342, 18.468], [7.341, 9.453, 5.648], [6.023, 7.285, 24.35], [8.415, 9.034, 22.342], [3.215, 0.284, 24.297], [5.105, 9.844, 16.386], [5.694, 2.035, 22.538], [9.832, 0.281, 22.828], [6.022, 0.285, 24.35], [3.166, 9.036, 22.34], [2.969, 7.75, 14.5], [9.921, 3.843, 20.72], [1.494, 5.07, 19.499], [10.496, 2.088, 20.021], [1.64, 3.745, 17.666], [7.166, 9.034, 23.927], [4.438, 7.066, 20.741], [8.309, 4.035, 17.597], [4.581, 7.285, 22.823], [6.582, 10.196, 14.974], [4.026, 8.97, 20.111], [10.158, 0.24, 20.624], [8.053, 2.776, 15.906], [5.694, 5.534, 22.538], [3.165, 2.036, 22.34], [0.773, 0.281, 24.353], [3.165, 5.538, 22.341], [10.527, 7.222, 18.304], [8.463, 3.786, 24.302], [10.075, 5.689, 19.711], [1.918, 5.532, 23.928], [6.022, 3.786, 24.351], [0.443, 9.033, 22.54], [1.976, 8.671, 19.719], [7.168, 5.534, 23.928], [1.918, 2.032, 23.928], [8.173, 5.258, 19.19], [7.167, 2.034, 23.928], [0.773, 3.783, 24.356], [3.214, 3.784, 24.296], [3.071, 9.417, 15.831], [4.901, 7.624, 15.403], [8.415, 2.036, 22.343], [10.003, 6.772, 16.386], [8.903, 9.879, 10.94], [3.215, 7.285, 24.299], [9.83, 7.282, 22.828], [4.582, 3.786, 22.824], [4.432, 0.318, 20.688], [6.291, 3.657, 17.666], [3.536, 6.93, 18.334], [3.389, 5.459, 20.005], [0.443, 5.532, 22.541], [3.903, 9.685, 18.176], [9.223, 2.35, 18.531], [9.791, 7.362, 20.711], [0.442, 2.033, 22.543], [5.996, 2.737, 15.868], [4.603, 3.944, 20.604], [1.577, 7.307, 16.029], [0.774, 7.282, 24.353], [1.919, 9.031, 23.927], [9.831, 3.782, 22.829], [9.48, 0.929, 14.427], [8.464, 7.285, 24.302], [8.464, 0.283, 24.3], [6.502, 0.286, 17.846], [10.447, 8.997, 19.622], [4.582, 0.286, 22.825], [2.236, 8.518, 17.591], [5.693, 9.035, 22.537], [0.639, 9.782, 17.799], [8.415, 5.537, 22.343], [10.177, 5.904, 14.458], [9.171, 8.43, 15.779], [7.333, 7.462, 20.899], [1.848, 6.175, 10.281], [10.328, 4.735, 17.387], [1.75, 2.28, 19.119], [0.785, 9.239, 11.479], [6.078, 2.607, 13.727], [7.244, 7.935, 14.613], [6.499, 8.383, 17.18], [4.635, 1.407, 16.347], [7.223, 4.005, 20.887], [2.165, 4.215, 15.715], [8.084, 5.783, 16.406], [10.26, 3.275, 14.781], [4.335, 2.038, 19.225], [3.274, 5.785, 13.914], [5.396, 6.107, 17.247], [3.448, 2.963, 13.873], [0.708, 9.034, 8.111], [7.787, 0.743, 13.061], [3.554, 4.215, 18.208], [2.495, 1.098, 15.51], [0.764, 2.184, 16.497], [9.334, 0.371, 16.691]]}, "run_times": ["melt and quench of 2 cells with the learned potential PET-MAD, 64 runs (168 atoms): 3,001 to 10,819 s each on 4 vCPUs (AMD EPYC, Intel Xeon).", "r²SCAN relaxation, 126 runs (168 atoms): 140 to 1,086 s each on 16 vCPUs (AMD EPYC, Intel Xeon).", "HSE06 single point, 4 runs (168 atoms): 629 to 934 s each on 16 vCPUs (AMD EPYC, Intel Xeon)."]}